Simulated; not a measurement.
{"formula": "MgNi2In4", "space_group": "R-3m", "property": "optical response and colour of a metal", "method": {"name": "r²SCAN", "program": "dft", "known_error": "In our tests on 21 metals, its reflectance near 633 nm missed the measured one by 4 percentage points in the median, but by 19 to 28 in copper, TiN and AuAl₂, and in an earlier test by 38 in VN."}, "notes": ["The spectrum is that of independent particles, without local fields or spin–orbit coupling. The free electrons' damping isn't calculated, but taken as 0.1 eV. The transitions between bands are smeared by 0.1 eV, and their lifetimes, which would smooth peaks and dips, are left out.", "A reflectance is a flat surface's at normal incidence, and the colour is that of its mirror reflection in daylight. They and ε are means over polarisations. The film is free-standing and has that mean ε, and the sunlight is AM1.5G. The sphere is far smaller than the wavelength, and a value for a range is a mean over photon energy. The dip is the lowest clear local minimum from 390 to 750 nm, and its place is only rough.", "The lowest plasmon is taken as the first energy at which ε₁ rises through zero with an ε₂ under 2, or under 5 if that zero is sharp. The strongest peak of energy loss can lie far higher. Over 8 eV ε₁ often grazes zero, so the plasmon can be many eV wide, and another zero could have counted. Its energy hasn't been tested against measurement."], "values": {"unscreened_plasma_energy_of_free_electrons_eV": 5.87, "least_unscreened_plasma_energy_over_polarisations_eV": 3.96, "polarisation_of_plasmon_and_onset": "across c", "lowest_plasmon_eV": 12.2, "interband_onset_eV": null, "reflectance_percent": {"450 nm": 63, "550 nm": 54, "633 nm": 58, "650 nm": 61}, "permittivity_at_633_nm": {"ε1": -6.5, "ε2": 13}, "dip_in_reflectance": {"wavelength_nm": 570, "reflectance_percent": 53}, "interband_ε2": {"0.5 eV": 107, "0.75 eV": 44, "1 eV": 31, "1.25 eV": 24, "1.5 eV": 15, "2 eV": 13, "3 eV": 12, "5 eV": 4.9}, "plasmonic_quality_−ε1/ε2_at_633_nm": 0.49, "colour_CIELAB": {"L*": 79, "a*": 3, "b*": -7, "C*": 7}, "sunlight_absorbed_by_an_opaque_piece_percent": 30, "daylight_through_a_10_nm_film_percent": 27, "width_of_hyperbolic_range_eV": 0.0, "absorption_of_a_small_sphere_in_water_um2_per_um3": {"400 to 700 nm": 16, "700 to 1350 nm": 4.1}, "mean_interband_ε2_from_800_to_2500_nm": 37}, "structure": {"cell": {"a": 4.323, "c": 26.901}, "sites": [["Mg", "3a", 0, 0, 0], ["Ni", "6c", 0, 0, 0.0984], ["In", "6c", 0, 0, 0.1989], ["In", "6c", 0, 0, 0.4009]], "relaxed_in": "r²SCAN", "starting_structure": "a calculated one from the Alexandria database"}, "ground_state": {"method": "r²SCAN", "program": "dft", "energy_above_hull_meV_per_atom": 65, "magnetic_order": "none"}, "notes_on_the_results": {"notes": ["The free electrons' plasma energy is 5.87 eV (6.6 across c and 4.0 along c). The plasmon is given for light polarised across c, where the crystal conducts best. With the transitions between bands, the lowest plasmon lies at 12.20 eV, where that polarisation's ε₁ rises through zero and ε₂, with the free electrons' part, is 0.50.", "Up to 8 eV, the mean ε₂ of the transitions between bands has a local peak of 19 at 2.4 eV. For light polarised across c, the ε₂ of the transitions between bands is already over 1 at 0.3 eV, the lowest energy that is looked at, so no onset is given. A clear window, in which it stays under 1 just above the plasmon, is looked for only where the plasmon lies under 5 eV.", "At 633 nm, by axis, ε is −8.0 + 14i across c and −3.5 + 12i along c. Depending on the polarisation, it reflects 62% across c and 52% along c, a contrast of 10 points.", "The absorption of a small sphere of it in water has no strong, clear peak between 0.5 and 5 eV, but rises to 109 μm² per μm³ by 5 eV. The sphere's plasmon needs ε₁ near −3.5 and a small ε₂.", "From 2.07 eV to 2.41 eV, ε₁ is negative for one polarisation and positive for another, and that is the widest of several such stretches. But to count as hyperbolic it has to be larger in size than ε₂ in both, and no such range is 0.05 eV wide. Within that stretch it comes nearest at 2.20 eV, where ε is −4.7 + 16i across c and 2.6 + 16i along c."]}, "run_times": {"this_property": ["r²SCAN single point with independent-particle optics (7 atoms, 400 k-points, 103 bands, k·p interpolation between the k-points): 42 s on 4 vCPUs (AMD EPYC)."]}}